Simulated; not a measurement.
{"property": "formation energy and charge levels of a defect in a 2D semiconductor or insulator", "host": "monolayer PtS₂ (1T)", "formula": "PtS2", "defect": "an interstitial of B inside the layer", "symbol": "B_i", "series": ["Interstitials in monolayer PtS₂, with what is put in changing", "Monolayers with B as an interstitial, with the host changing"], "method": "Plane-wave PAW DFT in our DFT code, on a free-standing monolayer that repeats only in its plane, with no symmetry and no vibrations. r²SCAN+rVV10 made 82 rough relaxations in a cell of 36 sites at one k-point, from different sites, remade bonds, random moves and net spins, and from the lowest neutral shapes among 120 relaxations in a learned potential. The search had no starts from the learned potential PET-MAD. In 3,051 other cases its starts gave a neutral form over 0.1 eV (4% of a typical gap) below the other first starts' in 1.0%, and such a form of another defect in 2.4%. That test covered only neutral states. r²SCAN+rVV10 relaxed the lowest few at each charge in the main cell of 75 sites at Γ, and HSE06, which has no dispersion here, relaxed the lowest few of those, and each charge's shape at the next. r²SCAN+rVV10 also tried HSE06's lowest. rev-vdW-DF2 relaxed only r²SCAN+rVV10's lowest, or failing that HSE06's. Each of these three functionals has its own lattice, which is held. Forces were brought under 0.025 eV/Å. The charges from −2 to +2 were tried. The screened hybrid is a single point on HSE06's structure. It is r²SCAN with a share of exact exchange that follows the sheet's calculated screening, from 7% at short range to 100% at long range. Spin–orbit coupling is only in the values that name it, which are single points with any moment along the normal. Each listed charge's lowest state in the main cell was tested by our DFT code's search for lower electronic states. A charged cell is corrected to a lone defect by our own form of the dielectric-slab correction (after Komsa and others, Phys. Rev. X 4, 031044), with r²SCAN+rVV10's static polarisabilities and the far atoms' potentials. VASP 6.6.1 repeated r²SCAN+rVV10's structures as single points.", "lab_check_and_known_error": "This kind missed its lab check for levels, sites and ionisation energies, and passed it for the type of doping. The levels were measured by tunnelling in Mo and W dichalcogenides on substrates, while these sheets are free, and are themselves uncertain by 0.1 to 0.35 eV. With spin–orbit shifts added, HSE06's one-electron levels missed 21 measured depths by 0.30 eV on average (14% of the gap, against a mark of 10%), mostly by being shallower, and ordered 87% of clearly different pairs rightly. Its charge transition levels missed 12 by 0.29 eV (15%), the screened hybrid's by 0.27 (14%), and both ordered only 55% rightly. HSE06 had the measured type of doping in 24 of 26 cases, and the site, shape or spin in 10 of 14, some of them measured on thicker crystals, and two hosts' ionisation energies missed by 3% on average. Before doubtful measurements were set aside those were 25 of 29, 10 of 15 and, for three hosts, 6%. No formation energy was checked against a measurement. In r²SCAN+rVV10, and mostly in Mo and W dichalcogenides, a cell about twice as large moved formation energies and levels by 0.02 eV on average (under 1% of the mean energy or gap), though a shallow carrier's can move by 0.2. In that functional VASP repeated 49 formation energies to 0.02 eV on average (0.7% of their mean size), and 99 levels to under 0.01 eV (0.3% of the gap). In 59 cases from across this kind, a search with three times the starts found an HSE06 state that was over 0.1 eV lower (4% of a typical gap) at 10 of 195 charges, by up to 0.85 eV, though at none in a Mo or W dichalcogenide.", "definitions": "A defect counts as named while its guests stay near their sites and no other atom leaves its own by most of a bond. Other defects of the same atoms, such as swaps, weren't searched in full. Charge transition levels are thermodynamic, between the lowest shapes and spins found at each charge, and include the weakly screened energy of charging a sheet in vacuum. Of the band gaps, only the screened hybrid's and G₀W₀'s have that energy too, so a level just beyond another method's edge (a negative depth) can be inside a free sheet's gap. The screened hybrid's depths can be a few tenths of an eV too large, as its gap is mostly wider than G₀W₀'s and lacks spin–orbit coupling. A substrate or a dielectric would narrow the gap, and make donors and acceptors shallower. A carrier spreads over the cell if its mean weight on the outer half of the atoms is over 60% of that on all. A charge that is only such a carrier isn't counted, and a method that doesn't hold a charge has no value for its levels. A defect that is positive at mid-gap acts as a donor, and one that is negative as an acceptor, while a neutral one may still be a deep trap. There two charges are given where a level lies within 0.1 eV, and a neutral defect's spread carrier counts as given up. The screening length is 2π times the in-plane polarisability. One-electron levels are Kohn–Sham eigenvalues above that method's valence band, aligned by the far atoms with no charge correction. They're among the ten bands on either side of the last filled one, less those that spread over the cell. Without spin or spin–orbit coupling each holds two electrons. HSE06's solid reservoirs have r²SCAN+rVV10's cells, which are scaled to its own minimum unless they hold layers, chains or molecules. In a limit that is rich in one of the host's elements, the monolayer sets the other's, and no further compound is considered. A method in which the monolayer is unstable against its elements has no such limits. Heights count from the bent sheet, and nearest atoms are in Å from the defect's middle, with z along the normal. Moments are Hirshfeld's. A small v is a vacancy.", "notes": ["HSE06 suits metals poorly, so its formation energies that rest on metallic Pt are less sure, though the levels don't rest on that. In HSE06, r²SCAN+rVV10 and rev-vdW-DF2 that metal has a cohesion of about 4.9, 6.1 and 5.9 eV an atom.", "In HSE06 the level to the charge +2 lies well inside the valence band, and isn't listed.", "At the charge -2, r²SCAN+rVV10 didn't hold a further electron at the defect."], "host_values": {"lattice_constants_Å": {"HSE06": [3.525], "r²SCAN+rVV10": [3.524], "rev-vdW-DF2": [3.551]}, "bonds_in_HSE06_Å": {"Pt–S": [2.38]}, "band_gap_eV": {"HSE06": 2.69, "screened hybrid": 3.16, "r²SCAN+rVV10": 2.06, "rev-vdW-DF2": 1.76, "r²SCAN+rVV10 with spin–orbit coupling": 2.02, "G₀W₀ from r²SCAN, on HSE06's structure": 3.03}, "valence_band_from_the_vacuum_eV": {"HSE06": -7.02, "screened hybrid": -7.26, "r²SCAN+rVV10": -6.68, "rev-vdW-DF2": -6.56, "r²SCAN+rVV10 with spin–orbit coupling": -6.6}, "static_screening_length_in_r²SCAN+rVV10_Å": 37.1, "carriers_trapped_by_the_perfect_sheet": {"about": "In the same cells and methods, the sheet with no defect was searched for a pair of holes or of electrons that traps itself, from joined atoms and broken bonds, and in HSE06 for a single carrier, from a few distortions. A positive depth means that they are lower trapped than in the band, and a negative one that the state is metastable. No barrier to trapping was calculated, and none of this was checked against a measurement.", "states": [{"carriers": "an electron", "structure_in_HSE06": "No bond is made or broken. The largest moment is 0.37 μB, on Pt.", "transition": "(0/-1)", "below_the_conduction_band_eV": {"HSE06": -0.29, "screened hybrid": 0.0}}, {"carriers": "a hole", "structure_in_HSE06": "No bond is made or broken. The largest moment is 0.27 μB, on S.", "transition": "(+1/0)", "above_the_valence_band_eV": {"HSE06": -0.38}}]}, "formation_energy_eV_per_formula_unit": {"HSE06": -1.43, "r²SCAN+rVV10": -1.1, "rev-vdW-DF2": -0.99}}, "formation_energy_when_neutral_eV": {"from α-B": {"HSE06": 0.84, "r²SCAN+rVV10": 0.74, "rev-vdW-DF2": 0.75, "r²SCAN+rVV10 in VASP": 0.73}}, "energy_released_as_the_free_neutral_atom_joins_the_sheet_eV": {"HSE06": 5.37, "r²SCAN+rVV10": 5.56, "rev-vdW-DF2": 5.44}, "charge_with_the_Fermi_level_at_mid_gap": {"HSE06": "0", "screened hybrid": "0", "r²SCAN+rVV10": "0", "rev-vdW-DF2": "0"}, "charges_stable_within_the_gap": {"HSE06": [1, 0, -1], "screened hybrid": [1, 0, -1]}, "charge_transition_levels": [{"transition": "(+1/0)", "from_the_vacuum_eV": {"HSE06": -6.23, "screened hybrid": -6.23, "r²SCAN+rVV10": -6.17, "rev-vdW-DF2": -6.15, "r²SCAN+rVV10 with spin–orbit coupling": -6.19, "r²SCAN+rVV10 in VASP": -6.18}, "above_the_valence_band_eV": {"HSE06": 0.79, "screened hybrid": 1.03, "r²SCAN+rVV10": 0.51, "rev-vdW-DF2": 0.41, "r²SCAN+rVV10 with spin–orbit coupling": 0.41}, "below_the_conduction_band_eV": {"HSE06": 1.9, "screened hybrid": 2.13, "r²SCAN+rVV10": 1.56, "rev-vdW-DF2": 1.35, "r²SCAN+rVV10 with spin–orbit coupling": 1.61}}, {"transition": "(0/-1)", "from_the_vacuum_eV": {"HSE06": -4.95, "screened hybrid": -4.99, "r²SCAN+rVV10": -5.0, "rev-vdW-DF2": -5.09, "r²SCAN+rVV10 with spin–orbit coupling": -5.01, "r²SCAN+rVV10 in VASP": -5.0}, "above_the_valence_band_eV": {"HSE06": 2.07, "screened hybrid": 2.27, "r²SCAN+rVV10": 1.68, "rev-vdW-DF2": 1.47, "r²SCAN+rVV10 with spin–orbit coupling": 1.58}, "below_the_conduction_band_eV": {"HSE06": 0.62, "screened hybrid": 0.89, "r²SCAN+rVV10": 0.38, "rev-vdW-DF2": 0.29, "r²SCAN+rVV10 with spin–orbit coupling": 0.43}}], "agreement_of_the_methods": "HSE06, r²SCAN+rVV10 and rev-vdW-DF2 agree on the sign of the formation energy from the elements, and span 0.10 eV, or 12% of the largest. HSE06, screened hybrid, r²SCAN+rVV10 and rev-vdW-DF2 agree on its charge at mid-gap. From the vacuum, the 4 functionals' (+1/0) levels span 0.08 eV, or 3% of HSE06's gap. From the vacuum, the 4 functionals' (0/-1) levels span 0.14 eV, or 5% of HSE06's gap.", "states": [{"charge": 1, "method": "HSE06", "net_spin_μB": 0, "structure": "One Pt lies 1.35 Å along the normal and 0.27 Å sideways from a site of Pt, with 1 B at 2.11 Å and 3 S at 2.27 (×2) and 2.30 Å. From it, that site's other neighbours are 3 S at 3.06 and 3.32 (×2) Å. One B lies 0.74 Å along the normal from a site of Pt, with 3 S at 1.92 and 1.95 (×2) Å and 1 Pt at 2.11 Å. The sheet bends by 0.2 Å across the cell.", "Bader_charges_e": ["Pt +0.15", "B +1.43"], "one_electron_levels_in_the_gap_eV": {"HSE06": ["0.10: filled, 75% on S, 24% on Pt", "1.58: empty, 52% on S, 47% on Pt", "2.56: empty, 54% on S, 41% on Pt", "2.61: empty, 60% on S, 39% on Pt"], "r²SCAN+rVV10 with spin–orbit coupling": ["0.08 (×2): filled", "0.90 (×2): empty", "1.87 (×2): empty", "1.92 (×4): empty"]}, "charge_correction_eV": 0.8, "nearest_atoms": ["Pt 0.00 0.12 -1.47", "B 0.00 -0.12 0.63", "S 0.00 1.73 1.13", "S 1.62 -1.06 1.18", "S -1.62 -1.06 1.18", "S -2.15 0.86 -1.56", "S 2.15 0.86 -1.56", "S 0.00 -2.18 -1.55", "Pt 1.72 -3.10 -0.12", "Pt -1.72 -3.10 -0.12", "Pt -1.78 2.81 -0.14", "Pt 1.78 2.81 -0.14", "Pt 3.54 -0.14 0.00", "Pt -3.54 -0.14 0.00"], "next_states_found": [{"higher_by_eV": {"HSE06": 0.27}, "net_spin_μB": 2, "structure": "One Pt lies 1.46 Å along the normal from a site of Pt, with 1 B at 2.12 Å and 3 S at 2.30 Å. From it, that site's other neighbours are 3 S at 3.28 Å. One B lies 0.66 Å along the normal from a site of Pt, with 3 S at 1.94 Å and 1 Pt at 2.12 Å."}]}, {"charge": 0, "method": "HSE06", "net_spin_μB": 1, "structure": "One Pt lies 1.46 Å along the normal and 0.18 Å sideways from a site of Pt, with 1 B at 2.07 Å and 3 S at 2.30 (×2) and 2.35 Å. From it, that site's other neighbours are 3 S at 3.18 and 3.32 (×2) Å. One B lies 0.61 Å along the normal from a site of Pt, with 3 S at 1.94 and 1.97 (×2) Å and 1 Pt at 2.07 Å. The sheet bends by 0.1 Å across the cell.", "largest_moments_μB": ["Pt 0.44", "S 0.21", "S 0.06", "S 0.06"], "Bader_charges_e": ["Pt +0.01", "B +1.42"], "one_electron_levels_in_the_gap_eV": {"HSE06": ["0.48: up, filled, 62% on S, 38% on Pt", "0.81: up, filled, 58% on S, 42% on Pt", "2.68: up, empty, 56% on S, 41% on Pt", "0.54: down, filled, 62% on S, 38% on Pt", "2.10: down, empty, 50% on S, 49% on Pt"], "r²SCAN+rVV10 with spin–orbit coupling": ["0.45 (×2): filled", "0.73: filled", "1.34: empty", "1.97: empty"]}, "nearest_atoms": ["Pt 0.00 0.07 -1.59", "B 0.00 -0.07 0.48", "S 0.00 1.76 1.10", "S -1.61 -1.02 1.10", "S 1.61 -1.02 1.10", "S 2.11 0.99 -1.58", "S -2.11 0.99 -1.58", "S 0.00 -2.28 -1.54", "Pt 1.72 -3.09 -0.11", "Pt -1.72 -3.09 -0.11", "Pt -1.77 2.87 -0.12", "Pt 1.77 2.87 -0.12", "Pt 3.52 -0.10 -0.06", "Pt -3.52 -0.10 -0.06"]}, {"charge": -1, "method": "HSE06", "net_spin_μB": 0, "structure": "One Pt lies 1.51 Å along the normal from a site of Pt, with 1 B at 2.04 Å and 3 S at 2.31 Å. From it, that site's other neighbours are 3 S at 3.29 Å. One B lies 0.53 Å along the normal from a site of Pt, with 3 S at 1.97 Å and 1 Pt at 2.04 Å.", "Bader_charges_e": ["Pt -0.13", "B +1.42"], "one_electron_levels_in_the_gap_eV": {"HSE06": ["0.02: filled, 73% on S, 27% on Pt", "0.08 (×2): filled, 72% on S, 28% on Pt", "1.25 (×2): filled, 54% on S, 45% on Pt"], "r²SCAN+rVV10 with spin–orbit coupling": ["0.04 (×4): filled", "0.09 (×2): filled", "1.03 (×2): filled", "1.06 (×2): filled"]}, "charge_correction_eV": 0.81, "nearest_atoms": ["Pt 0.00 0.00 -1.64", "B 0.00 0.00 0.41", "S 0.00 1.85 1.08", "S 1.60 -0.92 1.08", "S -1.60 -0.92 1.08", "S 2.00 1.15 -1.56", "S 0.00 -2.31 -1.56", "S -2.00 1.15 -1.56", "Pt -1.76 3.00 -0.09", "Pt 1.72 -3.02 -0.09", "Pt 1.76 3.00 -0.09", "Pt -1.72 -3.02 -0.09", "Pt -3.48 0.02 -0.09", "Pt 3.48 0.02 -0.09"]}], "lowest_neutral_shapes_of_the_search": [{"method": "r²SCAN+rVV10, roughly, in the small cell", "above_the_lowest_eV": 0.0, "net_spin_μB": 1, "structure": "One Pt lies 1.44 Å along the normal and 0.16 Å sideways from a site of Pt, with 1 B at 2.08 Å and 3 S at 2.29 (×2) and 2.34 Å. From it, that site's other neighbours are 3 S at 3.20, 3.31 and 3.34 Å. One B lies 0.64 Å along the normal from a site of Pt, with 3 S at 1.94, 1.96 and 1.98 Å and 1 Pt at 2.08 Å."}, {"method": "r²SCAN+rVV10, roughly, in the small cell", "above_the_lowest_eV": 0.91, "net_spin_μB": 1, "structure": "One Pt lies 1.26 Å along the normal and 0.80 Å sideways from a site of Pt, with 1 B at 2.04 Å, 3 S at 2.24 (×2) and 2.55 Å and 2 Pt at 3.20 Å. From it, that site's other neighbours are 3 S at 2.99 and 3.42 (×2) Å. One B lies 0.06 Å along the normal and 0.73 Å sideways from a site of Pt, with 3 S at 1.92 and 1.96 (×2) Å and 1 Pt at 2.04 Å."}, {"method": "r²SCAN+rVV10, roughly, in the small cell", "above_the_lowest_eV": 2.31, "net_spin_μB": 1, "structure": "One Pt lies 0.92 Å along the normal and 1.30 Å sideways from a site of Pt, with 1 B at 2.07 Å, 4 S at 2.29 (×2), 2.39 and 2.85 Å and 2 Pt at 2.64 and 2.82 Å. From it, that site's other neighbours are 3 S at 3.31, 3.53 and 3.81 Å. One B lies 0.69 Å along the normal and 1.01 Å sideways from a site of Pt, with 3 S at 1.86 and 1.90 (×2) Å and 1 Pt at 2.07 Å. Of the host's atoms, these have drawn apart: Pt–S from 2.39 to 3.41 Å."}], "run_times": ["r²SCAN+rVV10 single point in our DFT code (36 atoms): 13 s on 4 vCPUs (AMD EPYC).", "r²SCAN+rVV10 rough relaxations of the search, up to eight in turn, in our DFT code, 16 runs (37 atoms): 37 to 896 s each on 4 vCPUs (AMD EPYC 9755).", "relaxations with a learned potential, and not DFT (37 atoms): 12 s on one shared H100.", "r²SCAN+rVV10 single point in our DFT code, 6 runs (75 to 76 atoms): 23 to 101 s each on 16 vCPUs (AMD EPYC, AMD EPYC 9755, Intel Xeon 6975P-C).", "r²SCAN+rVV10 relaxation in our DFT code, 7 runs (76 atoms): 65 to 333 s each on 16 vCPUs (AMD EPYC 9755, Intel Xeon 6975P-C).", "HSE06 single point in our DFT code (75 atoms): 12 s on one H200.", "HSE06 relaxation in our DFT code, 10 runs (76 atoms): 14 to 24 s each on one H100.", "HSE06 search for a lower electronic state in our DFT code, 4 runs (76 atoms): 19 to 35 s each on one H100.", "r²SCAN+rVV10 search for a lower electronic state in our DFT code, 4 runs (76 atoms): 164 to 339 s each on 16 vCPUs (AMD EPYC 9755, Intel Xeon 6975P-C).", "screened hybrid single point in our DFT code (75 atoms): 20 s on one H200.", "screened hybrid single point with a search for a lower electronic state in our DFT code, 4 runs (76 atoms): 29 to 58 s each on one H100.", "rev-vdW-DF2 single point in our DFT code (75 atoms): 12 s on 16 vCPUs (AMD EPYC).", "rev-vdW-DF2 relaxation with a search for a lower electronic state in our DFT code, 4 runs (76 atoms): 47 to 142 s each on 16 vCPUs (AMD EPYC 9755, Intel Xeon 6975P-C).", "r²SCAN+rVV10 spin–orbit single point in our DFT code (75 atoms): 12 s on one H200.", "r²SCAN+rVV10 spin–orbit single point with a search for a lower electronic state in our DFT code, 4 runs (76 atoms): 15 to 28 s each on one H100."]}